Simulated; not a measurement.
{"formula": "Ba3WO6", "space_group": "P-1", "property": "band gap's change with temperature", "method": {"name": "the non-adiabatic theory of Allen, Heine and Cardona, with r²SCAN's electrons and harmonic phonons from displaced atoms in a supercell", "program": "VASP 6.6.1, with our DFT code for the Born charges and the electronic permittivity; UPET 0.3.1 for the learned potentials; phonopy 4.13.0 to test the phonons; and our own scripts for the force constants, the longest polar waves and Fröhlich's estimate", "known_error": "In our tests on tetrahedral group IV, III–V and II–VI semiconductors, 12 slopes near 300 K were typically 12% off measurement, mostly too gentle, and 15 zero-point shifts 40% off (most against the values in Miglio et al., arXiv:2011.12765), mostly too large in size, but other crystals may err far more: in LiH the method missed nearly all of the gap's measured fall from 0 to 300 K."}, "notes": ["The phonons were calculated in one supercell, of 80 atoms and with one wave vector for its electrons, and interpolated to a mesh of 12×12×8, with a correction for longer polar waves.", "A broadening of the levels by 20 meV leaves the polar phonons' part of the slope unsure by about 20%, and usually too steep.", "With W, spin–orbit coupling can change an edge and its shift.", "Each shift, and each change of the cell, is from the static crystal, whose atoms are at rest. A band edge's shift is positive upward in energy. The edges' wave vectors are the ground state's, and a real or warm crystal may order its valleys otherwise. Excitons, spin–orbit coupling and the phonons' anharmonicity are left out.", "Fröhlich's binding, αħω, is what the field of the polar phonons alone would give a carrier at its band edge, and is only for comparison. Its mass is the square of the mean of √m over directions and over the edge's bands, a polar phonon's energy from the edge.", "A band edge's k is in the reciprocal vectors of the cell that is given.", "The remaining notes are on the crystal's structure and ground state.", "In a wide-gap oxide of Ti, V, Nb, Ta, Mo or W, the gap in r²SCAN is typically 0 to 15% below the measured edge of absorption, by our tests."], "caution": "Some of these results are doubtful; see the notes after them.", "structure": {"cell": {"a": 6.063, "b": 6.541, "c": 8.785, "alpha": 86.46, "beta": 90.06, "gamma": 89.73}, "sites": [["Ba", "2i", 0.2462, 0.2945, 0.2423], ["Ba", "2i", 0.2461, 0.7775, 0.4989], ["Ba", "2i", 0.2488, 0.8219, 0.0348], ["W", "2i", 0.2542, 0.2224, 0.7358], ["O", "2i", 0.0043, 0.0321, 0.729], ["O", "2i", 0.0692, 0.4481, 0.686], ["O", "2i", 0.1975, 0.2331, 0.9531], ["O", "2i", 0.3076, 0.1777, 0.5255], ["O", "2i", 0.4428, 0.9771, 0.7911], ["O", "2i", 0.4831, 0.6198, 0.257]], "relaxed_in": "r²SCAN", "starting_structure": "a calculated one from the Alexandria database"}, "values": {"slope_at_300_K_meV_per_K": null, "zero_point_shift_meV": null, "shift_at_300_K_meV": null}, "ground_state": {"method": "r²SCAN", "program": "our DFT code", "energy_above_hull_meV_per_atom": 37, "band_gap_eV": 3.3, "band_gap_with_spin_orbit_eV": 3.28, "magnetic_order": "none"}, "notes_on_the_results": {"notes": ["No value is given.", "In r²SCAN a phonon branch is imaginary or nearly so between the wave vectors that were calculated.", "Either the crystal is close to a distortion or the interpolation fails, and harmonic averages can't be trusted.", "The run's numbers follow all the same, and may be far off.", "Relaxed again for the vibrations, in the same cell, the atoms move by up to 0.01 Å.", "At a fixed lattice, zero-point motion moves the valence edge (at the zone-boundary point k = (0, 0.5, 0.5)) by +307 meV and the conduction edge (at Γ) by −172, and so the gap by −479.", "At 300 K these are +416, −189 and −605 meV.", "For comparison, the long-range field of polar phonons alone would bind a hole by 378 meV (α = 6.5, with ⟨√m⟩² = 4.3 electron masses), and an electron by 178 meV (α = 3.1, with ⟨√m⟩² = 0.95 electron masses).", "That is Fröhlich's αħω, with ε∞ = 4.1, ε₀ = 21.4 and a mean polar phonon of 58 meV.", "The phonons' mean energy is 34 meV.", "The atoms' root mean square displacements along one axis at 0 and 300 K are, in pm: O 6.6 and 12.6; Ba 3.9 and 10.6; W 2.9 and 7.6.", "The crystal distorts, or has imaginary modes at rest or under a slight strain, in the learned potential PET-OMAD, which relaxes the structure in place of DFT.", "The thermal expansion is left out, since in the learned potential PET-MAD, which relaxes the structure in place of DFT, the crystal's phonons, averaged over its pulls and pushes, have an imaginary mode of 27i cm⁻¹.", "It may be unstable, or turn so under a slight strain, but a potential can also invent such a mode.", "Without the expansion there are no totals.", "At a fixed lattice, the gap changes by −0.710 meV/K near 300 K.", "None of these shifts is settled.", "Halving that mesh moves the shifts at 0 and 300 K by 17 and 9 meV, and the slope by 0.01 meV/K.", "Another valley lies close to the valence edge, and may shift differently.", "A hole couples so strongly that it may well trap itself, which this theory leaves out.", "Another valley lies close to the conduction edge, and may shift differently.", "Some phonons come out imaginary or next to zero from the interpolation, and the imaginary ones are left out.", "In a first supercell, of 40 atoms, a phonon branch came out imaginary or nearly so between the calculated wave vectors, so the run was repeated in one of 80 atoms, whose result this is.", "In the first supercell the gap's shifts at a fixed lattice, at 0 and 300 K, were −480 and −557 meV, with a slope of −0.544 meV/K, and may be far off.", "In VASP's runs for the vibrations, the gap between the wave vectors of the ground state's edges is 3.28 eV before any shift.", "The remaining notes are on the crystal's structure and ground state.", "The crystal lies 37 meV per atom above another structure of this formula, one built by analogy with a form of Sr₃WO₆, in space group P1."]}, "run_times": {"this_property": ["Our DFT code, r²SCAN single point (20 atoms, 32 k-points): 14 s on 4 vCPUs (AMD EPYC).", "Our DFT code, r²SCAN DFPT permittivity and Born charges with their ground state (20 atoms, 32 k-points, further k-points of its own for the field's response): 28 s on 16 vCPUs (AMD EPYC).", "The learned potential PET-OMAD, relaxation, and quasi-harmonic phonons in supercells (20-atom unit cell): 3.0 min on 16 vCPUs (AMD EPYC).", "The learned potential PET-MAD, relaxation, and quasi-harmonic phonons in supercells (20-atom unit cell): 3.3 min on 16 vCPUs (Intel Xeon).", "Our DFT code, r²SCAN single point with band energies, 5 runs (20 atoms, 32 k-points, bands at 22 k-points): 9 to 11 s each on 16 vCPUs, summing to 49 s."]}}